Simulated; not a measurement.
{"formula": "Ca2Ag9Zn3", "space_group": "C222", "property": "relaxed structure and formation energy", "method": {"name": "r²SCAN", "program": "dft", "known_error": "On alloys and other crystals with few anions or none in our tests, it missed measured formation enthalpies by 0.05 eV per atom and volumes by 1.5% on average. Its competing phases and elements may have used any of our builds. Put on one zero, their energies agreed within 0.13 meV per atom in nine of ten, but about one magnetic run in fifty ended in another state."}, "notes": ["A learned potential took the relaxation's first steps, and DFT finished it. No distortion of lower symmetry was looked for, except any that an order of spins or orbitals brings, so the crystal may be unstable against one.", "The hull is built from a list of measured and predicted phases of these elements, in the same method. Most of those were relaxed by a learned potential and then loosely by DFT, which in a few left the potential's cell as it was.", "In our tests the cohesive energies of 22 transition metals missed by 0.4 eV per atom on average, and a compound carries its elements' errors in proportion.", "The states at the Fermi level are averaged over about 0.1 eV.", "A label such as Ag1 counts that element's sites, in the structure's order.", "The formation energy is relative to fcc Ca, fcc Ag and hcp Zn.", "Our list of phases has no other structure of this formula, so none was compared."], "structure": {"cell": {"a": 5.293, "b": 9.948, "c": 9.92}, "sites": [["Ca", "4k", 0.25, 0.25, 0.2466], ["Ag", "2a", 0, 0, 0], ["Ag", "4k", 0.25, 0.25, 0.5492], ["Ag", "4k", 0.25, 0.25, 0.9426], ["Ag", "8l", 0.2479, 0.4471, 0.7446], ["Zn", "2b", 0, 0.5, 0], ["Zn", "2c", 0.5, 0, 0.5], ["Zn", "2d", 0, 0, 0.5]], "relaxed_in": "r²SCAN", "before_relaxation": {"source": "a guess, made by putting other elements into another crystal's structure, and relaxing or resizing it with learned potentials", "space_group": "C222", "cell": {"a": 5.31, "b": 9.968, "c": 9.929}, "sites": [["Ca", "4k", 0.25, 0.25, 0.248], ["Ag", "2a", 0, 0, 0], ["Ag", "4k", 0.25, 0.25, 0.5499], ["Ag", "4k", 0.25, 0.25, 0.9443], ["Ag", "8l", 0.2482, 0.4477, 0.7455], ["Zn", "2b", 0, 0.5, 0], ["Zn", "2c", 0.5, 0, 0.5], ["Zn", "2d", 0, 0, 0.5]]}}, "values": {"formation_energy_eV_per_atom": -0.163, "energy_above_hull_meV_per_atom": 19, "cohesive_energy_eV_per_atom": 2.62, "band_gap_eV": 0.0, "states_at_fermi_level_per_eV_per_atom": 0.35, "unenhanced_sommerfeld_coefficient_mJ_per_K2_per_mol_of_atoms": 0.82, "density_g_per_cm3": 7.93, "volume_Å3_per_atom": 18.65, "magnetic_order": "none", "dimensions_of_bonding": 3, "is_polar": false, "nearest_neighbours_Å": {"Ag–Zn": 2.65, "Zn–Zn": 2.65, "Ag–Ag": 2.76, "Ca–Ag": 3.0}, "neighbours": {"Ca": "12 Ag at 3.00 to 3.33 Å", "Ag1": "2 Zn at 2.65 Å and 8 Ag (4 at 2.87 and 4 at 2.91 Å)", "Ag2": "4 Ag (2 at 2.76 and 2 at 2.82 Å), 4 Zn at 2.86 Å and 3 Ca (1 at 3.00 and 2 at 3.33 Å)", "Ag3": "6 Ag (2 at 2.78, 2 at 2.87 and 2 at 2.88 Å), 2 Zn at 2.87 Å and 3 Ca (1 at 3.01 and 2 at 3.24 Å)", "Ag4": "5 Ag at 2.76 to 2.91 Å, 3 Zn (1 at 2.81, 1 at 2.82 and 1 at 2.90 Å) and 3 Ca (1 at 3.01, 1 at 3.29 and 1 at 3.30 Å)", "Zn1": "10 Ag (2 at 2.65, 4 at 2.87 and 4 at 2.90 Å)", "Zn2 and Zn3": "2 Zn at 2.65 Å and 8 Ag at 2.81 to 2.86 Å"}, "shortest_distances_of_other_pairs_Å": {"Ca–Zn": 3.73}, "lowest_mixture_of_other_formulas": [{"formula": "CaAg8Zn4", "space_group": "I4/mmm", "share_of_atoms": 0.5, "formation_energy_eV_per_atom": -0.14, "structure_is_from": "OQMD"}, {"formula": "Ca2Ag7", "space_group": "Cmcm", "share_of_atoms": 0.379, "formation_energy_eV_per_atom": -0.218, "structure_is_from": "the Materials Project"}, {"formula": "CaAg2Zn3", "space_group": "P6/mmm", "share_of_atoms": 0.121, "formation_energy_eV_per_atom": -0.238, "structure_is_from": "Alexandria"}], "energy_above_that_mixture_meV_per_atom": 19}, "notes_on_the_results": {"notes": ["The relaxed crystal is itself among the listed phases, one built by analogy with a form of Ca₂Au₉Zn₃.", "No lower state came from starting with parallel spins."]}, "run_times": {"relaxation_and_ground_state": ["The learned potential PET-MAD, first guess at the structure, which DFT may not use (14 atoms): 17 s on 4 vCPUs (AMD EPYC).", "r²SCAN single point, 2 runs (14 atoms): 22 s (144 k-points, light settings) and 36 s (48 k-points, spin-polarised) on 4 vCPUs (Intel Xeon).", "r²SCAN single point, 3 runs (14 atoms): from 12 s to 22 s (both of those: 144 k-points, spin-polarised, light settings) on 16 vCPUs, summing to 48 s.", "r²SCAN relaxation, 2 runs (14 atoms): 12 s (180 k-points, 4 steps) and 36 s (384 k-points, 5 steps) on 16 vCPUs (AMD EPYC).", "r²SCAN single point with band energies (14 atoms, 180 k-points, bands at 210 k-points): 31 s on 16 vCPUs (AMD EPYC).", "Together these used 39 vCPU-minutes."]}}